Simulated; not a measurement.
{"formula": "C17H18N2O2", "space_group": "P-1", "property": "electric field gradients and quadrupole couplings", "method": {"name": "r²SCAN+rVV10", "program": "dft", "known_error": "In our tests on 74 crystals, 83 quadrupole couplings of various elements lay typically 10% from the measured ones, and within 25% four times in five, though small ones can be far off."}, "notes": ["The gradients are for atoms at rest. Vzz is the tensor's principal value of largest size. A coupling is the size of eQVzz/h, for the isotope's tabulated quadrupole moment Q (Stone, IAEA, INDC(NDS)-0833, 2021). A site's number counts its element's sites in the structure's order.", "Our tests had no ²H, and no ¹⁴N in a molecule. Where water or a CH₃, NH₃ or NH₄ group turns, a measured coupling is an average, and can be far smaller.", "The remaining notes are on the crystal's structure and ground state.", "In a crystal of molecules, the gap in r²SCAN+rVV10 was typically 35 to 45% narrower than by G₀W₀ in our tests."], "caution": "Some of these results are doubtful; see the notes after them.", "values": {"sites": {"C1": {"Vzz_1e21_V_per_m2": 3.75, "asymmetry": 0.28}, "C2": {"Vzz_1e21_V_per_m2": 2.6, "asymmetry": 0.21}, "C3": {"Vzz_1e21_V_per_m2": 0.6, "asymmetry": 0.22}, "C4": {"Vzz_1e21_V_per_m2": 2.82, "asymmetry": 0.39}, "C5": {"Vzz_1e21_V_per_m2": -0.67, "asymmetry": 0.95}, "C6": {"Vzz_1e21_V_per_m2": 3.18, "asymmetry": 0.03}, "C7": {"Vzz_1e21_V_per_m2": -2.94, "asymmetry": 0.73}, "C8": {"Vzz_1e21_V_per_m2": 2.73, "asymmetry": 0.48}, "C9": {"Vzz_1e21_V_per_m2": 1.78, "asymmetry": 0.73}, "C10": {"Vzz_1e21_V_per_m2": -3.5, "asymmetry": 0.75}, "C11": {"Vzz_1e21_V_per_m2": 2.97, "asymmetry": 0.13}, "C12": {"Vzz_1e21_V_per_m2": 3.03, "asymmetry": 0.59}, "C13": {"Vzz_1e21_V_per_m2": 2.8, "asymmetry": 0.27}, "C14": {"Vzz_1e21_V_per_m2": 2.73, "asymmetry": 0.14}, "C15": {"Vzz_1e21_V_per_m2": 3.52, "asymmetry": 0.44}, "C16": {"Vzz_1e21_V_per_m2": 1.15, "asymmetry": 0.58}, "C17": {"Vzz_1e21_V_per_m2": 3.1, "asymmetry": 0.1}, "H1": {"Vzz_1e21_V_per_m2": 2.67, "asymmetry": 0.08, "isotope": "2H", "quadrupole_coupling_size_MHz": 0.185, "highest_NQR_line_MHz": 0.142}, "H2": {"Vzz_1e21_V_per_m2": 2.81, "asymmetry": 0.03, "isotope": "2H", "quadrupole_coupling_size_MHz": 0.194, "highest_NQR_line_MHz": 0.147}, "H3": {"Vzz_1e21_V_per_m2": 2.85, "asymmetry": 0.04, "isotope": "2H", "quadrupole_coupling_size_MHz": 0.197, "highest_NQR_line_MHz": 0.15}, "H4": {"Vzz_1e21_V_per_m2": 2.66, "asymmetry": 0.07, "isotope": "2H", "quadrupole_coupling_size_MHz": 0.184, "highest_NQR_line_MHz": 0.141}, "H5": {"Vzz_1e21_V_per_m2": 2.7, "asymmetry": 0.09, "isotope": "2H", "quadrupole_coupling_size_MHz": 0.187, "highest_NQR_line_MHz": 0.144}, "H6": {"Vzz_1e21_V_per_m2": 2.85, "asymmetry": 0.07, "isotope": "2H", "quadrupole_coupling_size_MHz": 0.197, "highest_NQR_line_MHz": 0.151}, "H7": {"Vzz_1e21_V_per_m2": 2.82, "asymmetry": 0.03, "isotope": "2H", "quadrupole_coupling_size_MHz": 0.195, "highest_NQR_line_MHz": 0.148}, "H8": {"Vzz_1e21_V_per_m2": 2.77, "asymmetry": 0.02, "isotope": "2H", "quadrupole_coupling_size_MHz": 0.192, "highest_NQR_line_MHz": 0.145}, "H9": {"Vzz_1e21_V_per_m2": 2.73, "asymmetry": 0.07, "isotope": "2H", "quadrupole_coupling_size_MHz": 0.189, "highest_NQR_line_MHz": 0.145}, "H10": {"Vzz_1e21_V_per_m2": 2.78, "asymmetry": 0.03, "isotope": "2H", "quadrupole_coupling_size_MHz": 0.192, "highest_NQR_line_MHz": 0.145}, "H11": {"Vzz_1e21_V_per_m2": 2.72, "asymmetry": 0.04, "isotope": "2H", "quadrupole_coupling_size_MHz": 0.188, "highest_NQR_line_MHz": 0.143}, "H12": {"Vzz_1e21_V_per_m2": 2.71, "asymmetry": 0.07, "isotope": "2H", "quadrupole_coupling_size_MHz": 0.187, "highest_NQR_line_MHz": 0.144}, "H13": {"Vzz_1e21_V_per_m2": 2.55, "asymmetry": 0.06, "isotope": "2H", "quadrupole_coupling_size_MHz": 0.176, "highest_NQR_line_MHz": 0.135}, "H14": {"Vzz_1e21_V_per_m2": 2.53, "asymmetry": 0.08, "isotope": "2H", "quadrupole_coupling_size_MHz": 0.175, "highest_NQR_line_MHz": 0.134}, "H15": {"Vzz_1e21_V_per_m2": 2.91, "asymmetry": 0.06, "isotope": "2H", "quadrupole_coupling_size_MHz": 0.201, "highest_NQR_line_MHz": 0.154}, "H16": {"Vzz_1e21_V_per_m2": 2.88, "asymmetry": 0.04, "isotope": "2H", "quadrupole_coupling_size_MHz": 0.199, "highest_NQR_line_MHz": 0.151}, "H17": {"Vzz_1e21_V_per_m2": 2.64, "asymmetry": 0.05, "isotope": "2H", "quadrupole_coupling_size_MHz": 0.182, "highest_NQR_line_MHz": 0.139}, "H18": {"Vzz_1e21_V_per_m2": 2.91, "asymmetry": 0.07, "isotope": "2H", "quadrupole_coupling_size_MHz": 0.201, "highest_NQR_line_MHz": 0.155}, "O1": {"Vzz_1e21_V_per_m2": -14.0, "asymmetry": 0.43, "isotope": "17O", "quadrupole_coupling_size_MHz": 8.66, "highest_NQR_line_MHz": 2.51}, "O2": {"Vzz_1e21_V_per_m2": -13.4, "asymmetry": 0.44, "isotope": "17O", "quadrupole_coupling_size_MHz": 8.29, "highest_NQR_line_MHz": 2.4}, "N1": {"Vzz_1e21_V_per_m2": -4.55, "asymmetry": 0.01, "Vzz_axis": "at 89° to its shortest bond (to C)", "isotope": "14N", "quadrupole_coupling_size_MHz": 2.25, "highest_NQR_line_MHz": 1.69}, "N2": {"Vzz_1e21_V_per_m2": -9.14, "asymmetry": 0.15, "Vzz_axis": "at 89° to its shortest bond (to C)", "isotope": "14N", "quadrupole_coupling_size_MHz": 4.52, "highest_NQR_line_MHz": 3.55}}}, "structure": {"cell": {"a": 5.43, "b": 11.361, "c": 11.847, "alpha": 72.1, "beta": 84.77, "gamma": 83.8}, "sites": [["C", "2i", 0.013, 0.1452, 0.1068], ["C", "2i", 0.0108, 0.4863, 0.3585], ["C", "2i", 0.0721, 0.3551, 0.9651], ["C", "2i", 0.0608, 0.7086, 0.3384], ["C", "2i", 0.1009, 0.722, 0.9389], ["C", "2i", 0.0879, 0.3742, 0.3367], ["C", "2i", 0.122, 0.9568, 0.683], ["C", "2i", 0.1611, 0.5851, 0.3219], ["C", "2i", 0.2803, 0.0417, 0.6008], ["C", "2i", 0.3256, 0.9873, 0.8455], ["C", "2i", 0.318, 0.3589, 0.2783], ["C", "2i", 0.3279, 0.8655, 0.2138], ["C", "2i", 0.365, 0.814, 0.4214], ["C", "2i", 0.391, 0.569, 0.2639], ["C", "2i", 0.4521, 0.0938, 0.6427], ["C", "2i", 0.4773, 0.0655, 0.7657], ["C", "2i", 0.4688, 0.4568, 0.2422], ["H", "2i", -0.036, 0.6948, 0.4259], ["H", "2i", -0.0155, 0.4476, 0.9234], ["H", "2i", -0.0295, 0.2978, 0.3638], ["H", "2i", 0.0757, 0.2479, 0.728], ["H", "2i", 0.0535, 0.1057, 0.0335], ["H", "2i", 0.1695, 0.5019, 0.5966], ["H", "2i", 0.1199, 0.3103, 0.8956], ["H", "2i", 0.1358, 0.6832, 0.8646], ["H", "2i", 0.1831, 0.142, 0.1502], ["H", "2i", 0.2443, 0.3652, 0.0013], ["H", "2i", 0.2789, 0.7224, 0.9753], ["H", "2i", 0.2497, 0.0617, 0.5073], ["H", "2i", 0.2298, 0.8509, 0.4793], ["H", "2i", 0.3331, 0.9625, 0.9415], ["H", "2i", 0.3519, 0.5529, 0.8036], ["H", "2i", 0.3761, 0.2709, 0.2617], ["H", "2i", 0.4567, 0.7267, 0.476], ["H", "2i", 0.4901, 0.3553, 0.7664], ["O", "2i", 0.0377, 0.0966, 0.3457], ["O", "2i", 0.249, 0.8657, 0.1196], ["N", "2i", 0.1527, 0.9359, 0.8055], ["N", "2i", 0.2444, 0.7955, 0.3237]], "relaxed_in": "r²SCAN+rVV10", "starting_structure": "a measured one from the Crystallography Open Database"}, "ground_state": {"method": "r²SCAN+rVV10", "program": "dft", "energy_above_hull_meV_per_atom": 151, "magnetic_order": "none"}, "notes_on_the_results": {"notes": ["By Löwdin's projections, N1's p orbital along the axis of Vzz holds 1.45 electrons, and the two across it 1.20 each on average; N2's p orbital along the axis of Vzz holds 1.60 electrons, and the two across it 1.17 each on average. These counts move charge from anions to cations, so they compare only between sites with like neighbours, and to about 0.03 electron. In our tests such counts followed large changes of a gradient, but not always those of about 10%.", "Where the asymmetry is near 1, Vzz's sign and axis say little.", "The remaining notes are on the crystal's structure and ground state.", "Its volume ends 5% smaller than in the measured structure from which it began. The calculation leaves out thermal and zero-point expansion."]}, "run_times": {"this_property": ["r²SCAN+rVV10 single point with electric field gradients (78 atoms, 63 k-points): 47 s on 16 vCPUs (Intel Xeon).", "r²SCAN+rVV10 single point (78 atoms, 63 k-points): 77 s on 16 vCPUs (Intel Xeon).", "Together these used 33 vCPU-minutes."]}}